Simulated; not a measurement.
{"formula": "Nd3MnGaS7", "space_group": "P6_3", "property": "altermagnetism and spin splitting", "method": {"name": "r²SCAN", "program": "our DFT code", "known_error": "Its classing of a given order agreed with a second analysis for all 137 antiferromagnets in our tests, and r²SCAN overstated the largest splitting by 40% in the one metal that we set against photoemission (Yang et al., arXiv:2405.12575)."}, "notes": ["These values belong to the calculated collinear order, which may well not be the real one, and another order would have others.", "A mean splitting is over a k-mesh with points where symmetry allows no splitting, which in our tests made it typically 5% too low, and can hide most of a small one.", "The class leaves out the moments of the 4f electrons that are held in the core, and so holds only while those have no order of their own.", "The remaining notes are on the crystal's structure and ground state.", "Nd is calculated as trivalent, with its 4f electrons held in the core, so their moment and levels are left out. Its PAW file is pslibrary's, regenerated with an added f projector that was set by agreement with VASP.", "r²SCAN can choose the wrong magnetic order, or give one to a crystal that really has none."], "caution": "Some of these results are doubtful; see the notes after them.", "structure": {"cell": {"a": 10.011, "c": 6.154}, "sites": [["Nd", "6c", 0.1483, 0.3772, 0], ["Mn", "2a", 0, 0, 0.3019], ["Ga", "2b", "1/3", "2/3", 0.4212], ["S", "2b", "1/3", "2/3", 0.7854], ["S", "6c", 0.0963, 0.2375, 0.5658], ["S", "6c", 0.0953, 0.5754, 0.2711]], "relaxed_in": "r²SCAN", "starting_structure": "a calculated one from the Materials Project"}, "values": {"is_altermagnet_without_4f_moments": true, "largest_spin_moment_within_a_sphere_without_4f_moments_μB": 4.22, "wave_type": "g", "mean_splitting_in_the_top_1_eV_of_filled_states_eV": 0.018, "mean_splitting_in_the_bottom_1_eV_of_empty_states_eV": 0.019, "largest_splitting_in_those_filled_states_eV": 0.065, "is_clearly_below_other_sorts_of_order": false, "best_other_order_less_best_altermagnet_meV_per_magnetic_atom": 0.1}, "ground_state": {"method": "r²SCAN", "program": "our DFT code", "energy_above_hull_meV_per_atom": 0, "magnetic_order_without_4f_moments": "antiferromagnetic"}, "notes_on_the_results": {"notes": ["In the calculated order, spins are opposed in all of the Mn–Mn pairs at 3.08 Å. The real crystal's pattern can be another.", "It is an altermagnet, of g-wave type. No translation or inversion takes one spin's atoms to the other's, but a sixfold screw rotation does. So the two spins' bands are split, with a sign that changes across four surfaces through Γ. Of the orders that were searched, the best that isn't an altermagnet lies within 0.5 meV per Mn of it, which is too close to rank. That compares the best order of each sort on the structure and k-points of the search's rougher runs, and so leaves out what each gains by relaxing. The two oppose about the same shares of the near pairs of spins, so a list of orders by those shares may show them as one. An order that alternates from cell to cell is no altermagnet. For each of the 3 distinct ways to double the cell, the one that is most like this order was also run, with no atom moved from this order's own relaxed structure. The lowest of those, which alternates across the (100) planes, lies within 0.5 meV per Mn of it, which is too close to rank. The energy that is given for the best other order counts the lowest of the doubled cells too.", "The splittings leave out spin–orbit coupling, and are between each band and the same band of the other spin at its k-point. The largest splitting found in the top 1 eV of the filled states is 0.065 eV, between −0.10 and −0.04 eV from the valence top, at a point near k = (0.25, 0.08, 0.38). Bands are paired in order of energy, which understates a splitting where they cross. Here k is in the reciprocal axes of the conventional cell.", "The remaining notes are on the crystal's structure and ground state.", "Without a U, the gap in r²SCAN of a compound with moments on an open d shell can be several times too narrow."]}, "run_times": {"this_property": ["Our DFT code, r²SCAN single point, 3 runs (48 atoms, 48 k-points, spin-polarised): 38 to 79 s each on 16 vCPUs (AMD EPYC), summing to 3.2 min."]}}